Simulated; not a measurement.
{"formula": "Li2O", "space_group": "Fm-3m", "property": "surface energy and band edges", "of": {"face": "(1 1 0)", "termination": "Li2O, with Li2O at 1.62 Å beneath it as cut"}, "method": {"name": "r²SCAN on a slab, with HSE06 for the band edges that are marked so", "program": "dft", "known_error": "In our tests on ten faces, ionisation energies were on average 0.4 eV off in HSE06 and 0.8 in r²SCAN, and up to 1.1 and 1.7 too low (MgO), and seven faces' affinities 0.3 and 0.4 eV off on average, and up to 0.9 and 1.2; the surface energy is untested."}, "notes": ["The band edges are the crystal's own, and leave out the face's states in the gap.", "The cut breaks 27.1 Li–O (1.98 Å) bonds per nm², for the two new faces together.", "The slab is bare and stoichiometric. A learned potential (PET-OMat) chose its cut and starting positions, from which r²SCAN relaxed it, with its middle held. A reconstruction may have been missed.", "The remaining notes are on the crystal's structure and ground state.", "The gap in r²SCAN is typically 20 to 30% too narrow, by our tests."], "values": {"surface_energy_J_per_m2": 1.09, "ionisation_energy_eV": 5.17, "electron_affinity_eV": -0.59, "ionisation_energy_hse06_eV": 5.85, "electron_affinity_hse06_eV": -0.8, "gap_at_face_eV": 4.06, "empty_surface_states_below_conduction_bottom_eV": 1.71, "tensile_surface_stress_averaged_over_directions_N_per_m": 0.5, "outer_atoms_move_out_from_slab_middle_A": {"Li": -0.03, "O": -0.1}}, "structure": {"cell": {"a": 4.573}, "sites": [["Li", "8c", 0.25, 0.25, 0.25], ["O", "4a", 0, 0, 0]], "relaxed_in": "r²SCAN", "starting_structure": "a measured one from the Crystallography Open Database", "slab": {"atoms": 42, "thickness_A": 22.6, "surface_cell": {"a": 3.23, "b": 4.57, "gamma": 90.0}}}, "ground_state": {"method": "r²SCAN", "program": "dft", "energy_above_hull_meV_per_atom": 0, "magnetic_order": "none"}, "notes_on_the_results": {"notes": ["Another cut of this face gives 0.94 J/m²."]}, "run_times": {"this_property": ["The learned potential PET-OMat, first guess at the structure, which DFT may not use (3 atoms): 10 s on 4 vCPUs (AMD EPYC).", "The learned potential PET-OMat, screening and relaxations of candidate slabs, 3 runs (at most 128 atoms): from 28 s to 54 s (both of those: 1 face) on 16 vCPUs, summing to 2.2 min.", "r²SCAN relaxation in a fixed cell, 2 runs (25 k-points, cell with vacuum): 5 s (24 atoms, 2 steps) and 7 s (18 atoms, 4 steps) on 4 vCPUs (AMD EPYC).", "r²SCAN relaxation in a fixed cell, 6 runs (cell with vacuum): from 14 s (30 atoms, 20 k-points, 3 steps) to 51 s (84 atoms, 10 k-points, 3 steps) on 16 vCPUs (AMD EPYC), summing to 2.8 min.", "r²SCAN single point, 12 runs: from 1 s (3 atoms, 490 k-points) to 40 s (60 atoms, 8 k-points, cell with vacuum) on 4 vCPUs, summing to 1.7 min.", "r²SCAN single point, 4 runs (21 k-points, cell with vacuum): from 6 s (30 atoms) to 27 s (84 atoms) on 16 vCPUs (AMD EPYC), summing to 68 s.", "r²SCAN single point with band energies, 3 runs: from 1 s (3 atoms, 6×6×6 k-mesh, bands at 1 k-point) to 6 s (24 atoms, 49 k-points, bands at 19 k-points, cell with vacuum) on 4 vCPUs (AMD EPYC), summing to 8 s.", "r²SCAN single point with band energies, 3 runs (cell with vacuum): from 23 s (45 atoms, 21 k-points, bands at 31 k-points) to 43 s (84 atoms, 21 k-points, bands at 23 k-points) on 16 vCPUs, summing to 96 s.", "HSE06 single point with band energies (3 atoms, 6×6×6 k-mesh, bands at 1 k-point): 9 s on 16 vCPUs (Intel Xeon).", "HSE06 single point, 4 runs (cell with vacuum): from 9 s (18 atoms, 16 k-points) to 2.4 min (60 atoms, 8 k-points) on 16 vCPUs, summing to 5.1 min.", "Together these used 3.6 vCPU-hours.", "These runs were for 4 cuts of its faces together."]}}